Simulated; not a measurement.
{"case": "B in place of Si at the interface of CoSi₂(111) on Si(111), type A", "method": "The results below are calculated by density functional theory, and not measured. Each follows the name of its functional. The learned potential PET-MAD relaxed 186 starting structures. From its lowest and displacements of the best, r²SCAN in our DFT code (PAW, 500 eV, Gaussian smearing of 0.1 eV) relaxed 18 to 0.02 eV/Å on a shifted 3×3 k-mesh, and gave the listed sites' values on 6×6. The slab has a dipole correction. Its two ends are held, at the distance that PET-MAD's relaxation or else the clean cell gave, unless r²SCAN's stress across it was over 0.3 GPa and so reset that. HSE06, also in our DFT code, ran on the whole cell at r²SCAN's structures. Its value is its difference from r²SCAN on 4×4, added to r²SCAN's. Taking that on 3×3 instead moves the energies and shifts that are given by up to 0.05 eV. For 4 of HSE06's sites our DFT code warned that a state with a gap or unpaired electrons might lie lower, which wasn't pursued. Band edges are the bulk crystal's in the same functional, placed in the cell by the potential at its atoms. For the lower density, only each region's lowest site, and any undistorted rival of a distorted one, were relaxed again by r²SCAN in a wider cell, with spin where they had it and values on 3×3. The meshes leave a change of under about 0.03 eV between the densities unresolved. A site has spin only where a moment is given. Nothing has spin–orbit coupling.", "check_against_measurements": "This method failed its check against measurements: r²SCAN missed 14 segregation and partition energies at silicides and germanides by 0.46 eV (root mean square), against 0.28 eV for guessing zero, though nearly all of those rest on one study each and about half weren't at equilibrium. Its shifts at the lowest site missed 22 measured changes in the effective barrier, mostly at unknown densities of dopant, by 0.26 eV, against 0.29 eV for guessing no change, and had the right sign for only 11 of the 15 that were 0.1 eV or more. No measurement tested the segregation energy from the semiconductor's interior, which site is lowest, the barriers themselves, or any value in HSE06 or at the lower density.", "numerical_checks": "In 24 cases at contacts, r²SCAN single points in VASP came within 0.08 eV of our DFT code's for one segregation energy each and any shift, and a finer k-mesh moved those by up to 0.04 eV. A longer search found no lower site for that energy but for a form of Se in Si that only a dense sheet can take. A slab thinner by a fifth moved four dopants' energies at one contact by up to 0.07 eV from the semiconductor's interior and 0.13 eV from the metal's.", "limits": "This is one ordered interface at 0 K, with one dopant atom in each cell. It has no steps, dislocations, vacancies, clusters or second phases, which can dominate a real sample, and nothing tests whether so much of the dopant would dissolve.", "interface": "Calculated figures here are r²SCAN's, unless another method is named. CoSi₂ (fluorite type, space group Fm-3m, with a = 5.32 Å before straining) is laid with its (111) face on Si(111), and its [1 0 −1] direction along the semiconductor's [1 0 −1]. The semiconductor has r²SCAN's own lattice, and the contact is strained to fit it, by +2.4% both along that direction and across it. That leaves it under a mean tension of 5.6 GPa, which a relaxed film lacks. That stress lowers a dopant's energy inside the contact by about 0.18 eV for each 5 Å³ that it adds, and does the opposite for one that shrinks the crystal. The Si ends in a plane of 4 Si. The next plane has 4 Si, and the one over it 4 Co. The bonds from the semiconductor to the contact, up to 1.2 times the sum of the covalent radii, are 4 Si–Si of 2.61 Å and 4 Si–Co of 2.33 Å. In type A the two crystals have the same orientation. Each Co atom at the interface has eight Si neighbours. The silicide has slid about 0.4 Å off the symmetric site, so the Si–Co bonds lean by 10°. The slab has 29 Å of the semiconductor under 16 Å of the contact. The contact's far face is held on the strained crystal's sites, and is bare. Hydrogen closes every bond of the semiconductor's far face. The learned potential PET-MAD searched over where each crystal ends and how the two lie, with single atoms of Co and Si added or removed, and r²SCAN relaxed 4 of its lowest structures. The lowest of those was taken. Short anneals with that potential then found no lower arrangement of the same atoms. The search may have missed a lower structure, and kept only abrupt ones, so any mixing or further reaction of the two crystals is left out. The structure wasn't compared with a measured one.", "definitions": "The segregation energy is that of the cell with B on the lowest site found at the interface, less that with it on the lowest found in one side's interior, both in place of Si. It is negative where the dopant prefers the interface, which reaches from about 4.5 Å under the boundary to 2.9 Å over it. The boundary is the height at which Si, below, meets CoSi₂. The energies in sites count from that lowest site at the interface. Every cell is neutral and has one dopant, so in an interior too the dopants form a sheet. Its carriers can pass to the other side, 1 to 2 nm away, so that reference isn't a bulk crystal's at a set Fermi level. The shift is the doped cell's barrier for electrons less the clean cell's, from the electrostatic potential at the deep atoms of each side, so that it includes any band bending in the first 1 to 2 nm. The barrier for holes changes by as much the other way. A barrier lies between the Fermi level and a band edge of bulk Si, and is negative where the Fermi level is in that band. B was also tried in place of Co or as an interstitial, with DFT only where the potential put that near the lowest. Sites that replace different atoms are compared at the chemical potentials that the crystals Si and CoSi₂ set.", "warnings": ["In r²SCAN the fit leaves CoSi₂ under a mean tension of 5.6 GPa, which can move a misfitting dopant's energy there by tenths of an eV from a relaxed film's.", "Some of these results are doubtful; see the notes after them."], "dopant_density_in_1e14_per_cm2": 1.95, "segregation_energy_eV": {"from the interior of Si": {"r2SCAN": -0.47, "HSE06": -0.59}, "from the interior of CoSi₂": {"r2SCAN": -0.97, "HSE06": -0.84}}, "electron_barrier_shift_eV": {"r2SCAN": 0.5, "HSE06": 0.82}, "lowest_site_at_the_interface": {"relaxed_in": "r2SCAN", "place": "the third atomic layer of Si", "sort": "in place of Si", "height_over_the_boundary_A": -4.3, "neighbours": "4 Si at 2.06 to 2.12 Å", "replaces_atom": 70}, "partition_energy_eV": {"inside CoSi₂ less inside Si": {"r2SCAN": 0.5, "HSE06": 0.25}}, "barriers_eV": {"r2SCAN": {"clean": {"for electrons": 0.26, "for holes": 0.51}, "doped": {"for electrons": 0.76, "for holes": 0.01}}, "HSE06": {"clean": {"for electrons": 0.3, "for holes": 0.86}, "doped": {"for electrons": 1.12, "for holes": 0.04}}}, "at_a_lower_density_in_r2SCAN": {"dopant_density_in_1e14_per_cm2": 0.65, "segregation_energy_eV": {"from the interior of Si": -0.4, "from the interior of CoSi₂": -1.14}, "electron_barrier_shift_eV": 0.2, "neighbours_at_the_interface": "4 Si at 2.08 Å"}, "over_all_sorts_of_site_in_r2SCAN": {"lowest_sort": {"at the interface": "in place of Si", "inside Si": "in place of Si", "inside CoSi₂": "in place of Co"}, "segregation_energy_eV": {"from the interior of Si": -0.47, "from the interior of CoSi₂": -0.13}, "electron_barrier_shift_eV": 0.5}, "sites": [{"relaxed_in": "r2SCAN", "place": "the interior of Si", "sort": "in place of Si", "height_over_the_boundary_A": -14.5, "neighbours": "4 Si at 2.07 to 2.13 Å", "replaces_atom": 36, "counts_as_the_interface": false, "energy_eV": {"r2SCAN": 0.47, "HSE06": 0.59}, "raises_the_upper_ends_levels_against_the_lowers_by_eV": {"r2SCAN": -0.58}}, {"relaxed_in": "r2SCAN", "place": "the sixth atomic layer of Si", "sort": "in place of Si", "height_over_the_boundary_A": -8.3, "neighbours": "4 Si at 2.07 to 2.12 Å", "replaces_atom": 40, "counts_as_the_interface": false, "energy_eV": {"r2SCAN": 0.31}, "raises_the_upper_ends_levels_against_the_lowers_by_eV": {"r2SCAN": -0.53}}, {"relaxed_in": "r2SCAN", "place": "the third atomic layer of Si", "sort": "in place of Si", "height_over_the_boundary_A": -4.3, "neighbours": "4 Si at 2.06 to 2.12 Å", "replaces_atom": 70, "counts_as_the_interface": true, "energy_eV": {"r2SCAN": 0.0, "HSE06": 0.0}, "electron_barrier_shift_eV": {"r2SCAN": 0.5, "HSE06": 0.82}}, {"relaxed_in": "r2SCAN", "place": "the second atomic layer of Si", "sort": "in place of Si", "height_over_the_boundary_A": -1.8, "neighbours": "4 Si at 2.09 to 2.26 Å", "replaces_atom": 71, "counts_as_the_interface": true, "energy_eV": {"r2SCAN": 0.01, "HSE06": -0.03}, "electron_barrier_shift_eV": {"r2SCAN": 0.19, "HSE06": 0.35}}, {"relaxed_in": "r2SCAN", "place": "the first atomic layer of Si", "sort": "in place of Si", "height_over_the_boundary_A": -1.0, "neighbours": "4 Si at 2.12 to 2.24 Å and 1 Co at 2.34 Å", "replaces_atom": 72, "counts_as_the_interface": true, "energy_eV": {"r2SCAN": 0.32}, "electron_barrier_shift_eV": {"r2SCAN": 0.12}}, {"relaxed_in": "r2SCAN", "place": "the first atomic layer of CoSi₂", "sort": "in place of Si", "height_over_the_boundary_A": 1.2, "neighbours": "3 Co at 2.08 to 2.21 Å", "replaces_atom": 73, "counts_as_the_interface": true, "energy_eV": {"r2SCAN": 0.74}, "electron_barrier_shift_eV": {"r2SCAN": 0.11}}, {"relaxed_in": "r2SCAN", "place": "the interior of CoSi₂", "sort": "in place of Co", "height_over_the_boundary_A": 7.4, "neighbours": "8 Si at 2.22 to 2.39 Å", "replaces_atom": 113, "counts_as_the_interface": false, "energy_eV": {"r2SCAN": 0.13}}, {"relaxed_in": "r2SCAN", "place": "the interior of CoSi₂", "sort": "in place of Si", "height_over_the_boundary_A": 8.0, "neighbours": "4 Co at 2.10 to 2.29 Å", "replaces_atom": 115, "counts_as_the_interface": false, "energy_eV": {"r2SCAN": 0.97, "HSE06": 0.84}}], "change_in_an_electrons_potential_energy": {"about": "In r²SCAN, with the dopant on that lowest site: the median over the other atoms in slices of 4 Å, against the deep atoms of Si.", "height_over_the_boundary_A": [-30, -27, -22, -17, -14, -10, -6, -1, 2, 6, 10, 14, 17], "eV": [-0.01, -0.01, 0.0, 0.01, 0.03, 0.07, -0.02, -0.31, -0.44, -0.49, -0.5, -0.5, -0.5]}, "structures": {"about": "Cartesian positions in Å, both relaxed in r²SCAN. The doped one has the lowest site at the interface, and began from PET-MAD's relaxed structure. Atoms count from 1.", "cell": [[7.6993, 0.0, 0.0], [-3.8496, 6.6678, 0.0], [0.0, 0.0, 61.8573]], "boundary_z": 38.2, "held_atoms": [1, 2, 8, 9, 15, 16, 22, 23, 29, 30, 31, 32, 120, 122, 123, 131, 133, 134, 142, 144, 145, 153, 155, 156], "clean": ["Si -1.918 3.330 7.995", "Si 0.006 4.441 8.755", "Si 0.004 4.441 11.109", "Si 1.928 5.553 11.896", "Si 1.926 5.554 14.252", "Si -3.850 6.665 15.038", "Si -3.852 6.666 17.396", "Si -3.843 6.663 7.995", "Si 1.931 1.107 8.755", "Si 1.929 1.107 11.109", "Si 3.853 2.219 11.896", "Si 3.850 2.220 14.252", "Si -1.925 3.331 15.038", "Si -1.927 3.332 17.396", "Si 1.931 3.330 7.995", "Si 3.856 4.441 8.755", "Si 3.854 4.441 11.109", "Si -1.921 5.553 11.896", "Si -1.924 5.554 14.252", "Si 0.000 6.665 15.038", "Si -0.002 6.666 17.395", "Si 0.006 6.663 7.995", "Si 5.781 1.107 8.755", "Si 5.779 1.108 11.109", "Si 0.003 2.219 11.896", "Si 0.001 2.220 14.252", "Si 1.925 3.331 15.038", "Si 1.923 3.332 17.396", "H -1.919 3.330 6.500", "H -3.844 6.664 6.500", "H 1.931 3.329 6.500", "H 0.006 6.664 6.500", "Si 1.922 1.110 18.181", "Si 1.919 1.111 20.539", "Si 3.844 2.222 21.325", "Si 3.841 2.223 23.682", "Si -1.934 3.335 24.468", "Si -1.936 3.336 26.825", "Si -0.011 4.447 27.611", "Si -0.012 4.449 29.969", "Si 1.912 5.561 30.754", "Si -0.003 4.444 18.182", "Si -0.005 4.444 20.539", "Si 1.919 5.556 21.325", "Si 1.917 5.557 23.682", "Si -3.859 6.669 24.468", "Si -3.860 6.670 26.825", "Si 1.913 1.113 27.611", "Si 1.912 1.115 29.969", "Si 3.837 2.227 30.754", "Si 5.771 1.110 18.181", "Si 5.769 1.111 20.539", "Si -0.006 2.222 21.325", "Si -0.008 2.223 23.682", "Si 1.916 3.335 24.468", "Si 1.914 3.336 26.825", "Si 3.838 4.447 27.611", "Si 3.837 4.449 29.969", "Si -1.938 5.561 30.754", "Si 3.847 4.444 18.182", "Si 3.844 4.444 20.539", "Si -1.931 5.556 21.325", "Si -1.933 5.557 23.682", "Si -0.009 6.669 24.468", "Si -0.011 6.669 26.825", "Si 5.763 1.113 27.611", "Si 5.762 1.115 29.969", "Si -0.013 2.227 30.754", "Si 1.914 5.564 33.113", "Si -0.011 0.008 33.895", "Si 3.776 6.631 36.254", "Si 1.899 1.107 37.165", "Si 0.305 0.221 39.043", "Si 3.839 2.230 33.113", "Si -1.936 3.342 33.895", "Si 5.701 3.297 36.254", "Si -0.026 4.441 37.165", "Si -1.620 3.554 39.043", "Si -1.935 5.564 33.113", "Si 3.839 0.008 33.895", "Si -0.073 6.630 36.254", "Si 5.748 1.107 37.165", "Si 4.155 0.220 39.043", "Si -0.010 2.230 33.113", "Si 1.914 3.342 33.895", "Si 1.852 3.297 36.254", "Si 3.823 4.441 37.165", "Si 2.230 3.554 39.043", "Co 4.144 4.660 39.467", "Si 4.146 4.662 41.868", "Si 0.280 2.428 40.339", "Co 2.226 5.775 42.581", "Si 2.256 5.758 44.889", "Si -1.622 3.551 43.322", "Co 6.068 1.326 39.467", "Si 6.071 1.328 41.868", "Si -1.645 5.762 40.339", "Co 4.151 2.441 42.581", "Si 4.181 2.424 44.889", "Si 0.303 0.217 43.322", "Co 0.294 4.660 39.467", "Si 0.297 4.662 41.868", "Si 4.129 2.428 40.339", "Co -1.624 5.775 42.581", "Si -1.594 5.758 44.889", "Si 2.228 3.551 43.322", "Co 2.219 1.326 39.467", "Si 2.221 1.328 41.868", "Si 2.205 5.762 40.339", "Co 0.301 2.441 42.581", "Si 0.331 2.424 44.889", "Si 4.153 0.217 43.322", "Co 4.182 0.200 45.617", "Si 4.180 0.199 47.913", "Si 4.183 4.644 46.325", "Co 2.259 1.308 48.629", "Si 2.256 1.310 50.935", "Si 2.263 5.751 49.333", "Co 0.334 2.420 51.631", "Si 0.346 2.414 53.923", "Si 4.185 0.196 52.371", "Co -1.579 3.525 54.640", "Si 2.271 1.302 55.357", "Co 2.257 3.534 45.617", "Si 2.255 3.533 47.913", "Si 6.108 1.310 46.325", "Co 0.334 4.642 48.629", "Si 0.331 4.644 50.935", "Si 4.188 2.417 49.333", "Co -1.591 5.754 51.631", "Si -1.578 5.748 53.923", "Si 2.261 3.529 52.371", "Co 0.346 0.191 54.640", "Si 0.346 4.636 55.357", "Co 0.332 0.200 45.617", "Si 0.330 0.199 47.913", "Si 0.334 4.644 46.325", "Co 6.109 1.308 48.629", "Si 6.106 1.310 50.935", "Si -1.587 5.751 49.333", "Co 4.183 2.420 51.631", "Si 4.196 2.414 53.923", "Si 0.336 0.195 52.371", "Co 2.271 3.525 54.640", "Si 6.120 1.302 55.357", "Co -1.593 3.534 45.617", "Si -1.595 3.533 47.913", "Si 2.259 1.310 46.325", "Co 4.184 4.642 48.629", "Si 4.181 4.644 50.935", "Si 0.338 2.417 49.333", "Co 2.259 5.754 51.631", "Si 2.271 5.748 53.923", "Si -1.589 3.529 52.371", "Co 4.196 0.191 54.640", "Si 4.196 4.636 55.357"], "doped": ["Si -1.918 3.330 8.184", "Si 0.006 4.441 8.944", "Si 0.008 4.445 11.300", "Si 1.933 5.557 12.087", "Si 1.935 5.561 14.445", "Si -3.840 6.673 15.233", "Si -3.839 6.676 17.592", "Si -3.843 6.663 8.184", "Si 1.931 1.107 8.944", "Si 1.933 1.111 11.299", "Si 3.858 2.223 12.086", "Si 3.859 2.227 14.444", "Si -1.915 3.339 15.231", "Si -1.914 3.342 17.589", "Si 1.931 3.330 8.184", "Si 3.856 4.441 8.944", "Si 3.858 4.445 11.299", "Si -1.917 5.557 12.087", "Si -1.915 5.561 14.445", "Si 0.010 6.673 15.231", "Si 0.011 6.677 17.589", "Si 0.006 6.663 8.184", "Si 5.781 1.107 8.944", "Si 5.783 1.111 11.299", "Si 0.008 2.223 12.087", "Si 0.010 2.227 14.445", "Si 1.935 3.339 15.231", "Si 1.936 3.342 17.589", "H -1.919 3.330 6.689", "H -3.844 6.664 6.689", "H 1.931 3.329 6.689", "H 0.006 6.664 6.690", "Si 1.937 1.121 18.378", "Si 1.939 1.125 20.736", "Si 3.862 2.236 21.531", "Si 3.863 2.239 23.894", "Si -1.906 3.354 24.671", "Si -1.902 3.359 27.030", "Si 0.014 4.466 27.860", "Si 0.014 4.469 30.240", "Si 1.962 5.593 30.972", "Si 0.011 4.454 18.374", "Si 0.012 4.458 20.731", "Si 1.936 5.569 21.519", "Si 1.937 5.573 23.876", "Si -3.836 6.685 24.656", "Si -3.834 6.689 27.010", "Si 1.939 1.132 27.798", "Si 1.934 1.132 30.150", "Si 3.868 2.248 30.912", "Si 5.784 1.121 18.378", "Si 5.785 1.125 20.736", "Si 0.012 2.237 21.519", "Si 0.013 2.241 23.876", "Si 1.933 3.354 24.672", "Si 1.931 3.360 27.032", "Si 3.865 4.468 27.797", "Si 3.867 4.478 30.149", "Si -1.930 5.595 30.979", "Si 3.861 4.453 18.378", "Si 3.862 4.456 20.736", "Si -1.912 5.569 21.519", "Si -1.910 5.572 23.876", "Si 0.013 6.679 24.672", "Si 0.015 6.679 27.032", "Si 5.791 1.132 27.797", "Si 5.799 1.132 30.149", "Si 0.018 2.223 30.979", "Si 2.122 5.689 33.335", "B 0.012 0.027 34.015", "Si 3.756 6.627 36.072", "Si 1.842 1.080 37.165", "Si 0.272 0.195 38.993", "Si 3.873 2.254 33.270", "Si -1.876 3.381 33.963", "Si 5.653 3.278 36.300", "Si -0.050 4.433 37.205", "Si -1.651 3.530 39.009", "Si -2.095 5.694 33.344", "Si 3.870 0.005 33.958", "Si -0.097 6.631 36.300", "Si 5.778 1.077 37.182", "Si 4.127 0.196 38.998", "Si 0.018 2.036 33.344", "Si 1.924 3.378 33.958", "Si 1.833 3.287 36.301", "Si 3.807 4.492 37.183", "Si 2.200 3.534 38.998", "Co 4.113 4.647 39.474", "Si 4.124 4.637 41.856", "Si 0.253 2.403 40.333", "Co 2.204 5.748 42.584", "Si 2.244 5.733 44.890", "Si -1.645 3.524 43.311", "Co 6.047 1.297 39.474", "Si 6.051 1.300 41.856", "Si -1.675 5.743 40.333", "Co 4.129 2.414 42.572", "Si 4.168 2.399 44.884", "Si 0.280 0.191 43.316", "Co 0.264 4.637 39.491", "Si 0.275 4.635 41.863", "Si 4.100 2.405 40.321", "Co -1.646 5.749 42.583", "Si -1.607 5.733 44.888", "Si 2.206 3.524 43.311", "Co 2.186 1.302 39.473", "Si 2.199 1.301 41.854", "Si 2.174 5.739 40.335", "Co 0.280 2.413 42.583", "Si 0.319 2.398 44.888", "Si 4.130 0.192 43.311", "Co 4.171 0.176 45.610", "Si 4.171 0.182 47.906", "Si 4.174 4.619 46.322", "Co 2.252 1.290 48.626", "Si 2.252 1.305 50.933", "Si 2.256 5.732 49.329", "Co 0.330 2.414 51.629", "Si 0.346 2.414 53.923", "Si 4.184 0.189 52.370", "Co -1.579 3.525 54.640", "Si 2.271 1.302 55.357", "Co 2.247 3.508 45.611", "Si 2.246 3.516 47.906", "Si 6.098 1.286 46.322", "Co 0.326 4.624 48.625", "Si 0.327 4.639 50.934", "Si 4.181 2.399 49.329", "Co -1.594 5.748 51.628", "Si -1.578 5.748 53.923", "Si 2.260 3.523 52.370", "Co 0.346 0.191 54.640", "Si 0.346 4.636 55.357", "Co 0.321 0.175 45.614", "Si 0.321 0.182 47.909", "Si 0.324 4.619 46.321", "Co 6.101 1.290 48.627", "Si 6.101 1.305 50.934", "Si -1.593 5.733 49.329", "Co 4.180 2.414 51.628", "Si 4.196 2.414 53.923", "Si 0.335 0.189 52.371", "Co 2.271 3.525 54.640", "Si 6.121 1.302 55.357", "Co -1.604 3.508 45.610", "Si -1.604 3.516 47.907", "Si 2.249 1.285 46.322", "Co 4.176 4.624 48.627", "Si 4.177 4.639 50.934", "Si 0.331 2.399 49.329", "Co 2.255 5.748 51.628", "Si 2.271 5.748 53.923", "Si -1.590 3.523 52.370", "Co 4.196 0.191 54.640", "Si 4.196 4.636 55.357"]}, "notes_on_the_results": {"warnings": ["In r²SCAN a site in the second atomic layer of Si is only 0.01 eV over the interface's lowest and gives a shift of +0.19 eV, so the shift hangs on which is taken.", "In r²SCAN the Fermi level of the doped cell lies at or past a band edge of Si. Carriers then limit the shift, which depends on the method's gap and the slab's thickness.", "In HSE06 the Fermi level of the doped cell lies at or past a band edge of Si. Carriers then limit the shift, which depends on the method's gap and the slab's thickness.", "In r²SCAN a site about halfway to the interior of Si differs from the like site there by −0.17 eV, so that reference depends on its depth or its neighbours.", "Inside CoSi₂, r²SCAN puts B 0.84 eV lower in place of Co, so the main value from there isn't counted from its lowest site.", "In r²SCAN the segregation energy from CoSi₂ changes by −0.17 eV at the lower density, so the main value isn't a lone dopant's."]}, "run_times": ["r²SCAN relaxation in our DFT code, 19 runs (156 to 157 atoms): 138 to 442 s each on 16 vCPUs (AMD EPYC).", "search of the dopant's sites with the learned potential PET-MAD (156 atoms): 624 s on 16 vCPUs (AMD EPYC).", "r²SCAN single point in our DFT code, 24 runs (2 to 156 atoms): 3 to 402 s each on 16 vCPUs (AMD EPYC).", "HSE06 single point in our DFT code, 10 runs (156 atoms): 243 to 476 s each on 32 vCPUs (AMD EPYC).", "r²SCAN relaxation in our DFT code, 5 runs (468 atoms): 404 to 1,825 s each on 32 vCPUs (AMD EPYC).", "r²SCAN single point in our DFT code, 4 runs (468 atoms): 375 to 621 s each on 32 vCPUs (AMD EPYC).", "r²SCAN band edges of a bulk crystal in our DFT code, 2 runs (2 atoms): 5 s each on 16 vCPUs (AMD EPYC).", "HSE06 band edges of a bulk crystal in our DFT code (2 atoms): 7 s on 16 vCPUs (AMD EPYC)."]}